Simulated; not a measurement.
{"fragment": "SiH2CH3", "formula": "SiCH5", "covered_by": "F*, 12 in the cell, or 7.6 a nm²", "face": "PtSi(011)", "about": "Part of a network of reactions for the thermal atomic layer deposition of PtSi on itself. The slab was cut from the crystal at rev-vdW-DF2's lattice (a = 5.657, b = 3.626, c = 5.967 Å), and is 8.2 Å thick, with its lowest 50% of atoms held and Si outermost. In rev-vdW-DF2 it had the lowest surface energy of 37 endings of 9 low-index faces that aren't polar, each in its smallest cell, at chemical potentials midway between those of the film's equilibria with its two neighbouring solids. In rev-vdW-DF2's tests of this slab with Cl, CO and an adatom, a finer k-mesh than the energies' moved an energy of adsorption by up to 0.02 eV (1.4%), and more held layers by 0.11 eV (9.7%), where the percentages are of those energies' mean size.", "method": "Plane-wave PAW DFT in our DFT code. rev-vdW-DF2 made the structures and vibrations, from starts that learned potentials proposed, and r²SCAN+rVV10, optB88-vdW and RPBE are single points on those structures. optB88-vdW is close kin to rev-vdW-DF2, so their agreement shows little. RPBE has no dispersion, so it binds large fragments too weakly, to the slab and to each other. A star marks what is adsorbed. Energies are electronic, with no zero-point energy unless they say so. PET-MAD ran with D3 dispersion. The slab is Pt48Si48, with its lowest 48 atoms held, in a cell of 1.58 nm² by 25 Å, with a dipole correction. Its k-mesh is 2×2 shifted for structures and 2×2 shifted for energies, which are extrapolated from a Gaussian smearing of 0.2 eV. Each energy had a search for lower electronic states. rev-vdW-DF2's also tested for a magnet, and the other methods have spin only where it found one. In a bond or a structure the slab's atoms are marked (s) and the layer's (l), and z is from the slab's highest atom under the layer alone. Atoms count as bonded within 1.22 times the sum of their covalent radii plus 0.1 Å, and hollows of different stacking aren't told apart. Wavenumbers are with the slab held still, so by the reduced mass the stretch of a bond to one of its atoms is too low, by up to about half where that atom is much the lighter. The layer is held still too, so the stretch of a heavy atom's bond to one of its light atoms can be several times too low. The layer's copies are spectators, and whatever the equation names is added to them. Every structure has that same count, which stay whole on the slab but are arranged anew, and its energy is taken against the layer alone, as its own search arranged it, which needn't be the lowest way. What is added can squeeze the spectators into the rest of a small cell, which can cost more than on a wide face at this coverage. Only a metal atom that is added, bare or in a complex, may bond to spectators, and not if one of its ligands is their like. Any other bond to one counts as another species, and so as another step. Whether such a layer would form, or last at a process's temperature, isn't tested here.", "the_layer_alone_in_rev-vdW-DF2": {"copies_by_their_bonds": {"F to 1 Si": 12}, "it_rebuilds_the_face": "It moves atoms of the slab by up to about 1.5 Å."}, "known_errors": ["Against 9 binding energies of H, O and small molecules on Ru, Rh and Ir, derived from measurements, the mean absolute error was 0.33 eV (29% of the mean size) in rev-vdW-DF2, 0.49 (43%) in r²SCAN+rVV10, 0.33 (29%) in optB88-vdW and 0.29 (25%) in RPBE. In rev-vdW-DF2, all of them were too strong. RPBE's error is mostly that of NH₃ and two alkanes, which it binds too weakly or not at all. In rev-vdW-DF2, 7 differences between them of over 0.2 eV (0.61 on average) were 25% off, and 100% had the right sign. So rev-vdW-DF2 missed our pass mark (0.2 eV and 25%, with differences under 50% off and 85% right in sign). Trends between faces are barely tested. No measured case had a halogen, a precursor or a large ligand, or was on Mo or a compound.", "That check is of clean faces. Among spectators only two values were checked, water's binding among O on Ru and CO's barrier to burning among O on Rh (with 0.44 of a layer, against the measured 0.5), and the mean absolute error was 0.18 eV (20% of the mean size) in rev-vdW-DF2, 0.33 (37%) in r²SCAN+rVV10, 0.18 (21%) in optB88-vdW and 0.27 (30%) in RPBE. These are too few for a pass.", "A lower arrangement may exist. A fragment that is no step's reactant has seldom had such a start.", "Of 161 random states and tops on covered faces, a search twice as long from another seed found one lower by over 0.1 eV for 29 (18%), by 1.12 eV at most, and only a higher one for 25. It found one for 1 of the 2 that had none.", "In 14 random cases with no spin in the narrower cells, VASP's r²SCAN+rVV10 gave the saddles' heights over their two ends within 0.008 eV of this program's on average (1.0% of their mean size), and 0.04 eV at worst."], "search": "The learned potential PET-MAD relaxed 120 starts, and then 160 changes to the lowest. Some were set aside, as it bonded to a spectator (16 starts); a spectator rose out of contact with the slab (7 starts); one of the slab's atoms left its site (4 starts). Another learned potential relaxed the lowest again. DFT relaxed 4 of the proposed structures.", "reaction": "CH4(g) + SiH4(g) → SiH2CH3* + 1.5 H2(g)", "its_energy_eV": {"covered": {"rev-vdW-DF2": -0.29, "r²SCAN+rVV10": -0.37, "optB88-vdW": -0.34, "RPBE": 0.69, "range": "1.06 eV, 251% of their mean size (0.08 eV without RPBE)", "signs": "differ, but only by RPBE's"}, "clean": {"rev-vdW-DF2": -0.77, "r²SCAN+rVV10": -0.92, "optB88-vdW": -0.8, "RPBE": -0.23}}, "rise_from_the_clean_face_eV": {"rev-vdW-DF2": 0.49, "r²SCAN+rVV10": 0.55, "optB88-vdW": 0.47, "RPBE": 0.93, "range": "0.46 eV, 75% of their mean size (0.08 eV without RPBE)", "signs": "agree"}, "in_rev-vdW-DF2": {"bonded": "Si to 1 Pt", "bonded_on_the_clean_face": "Si to 1 Si", "bonds_to_the_slab_Å": {"Si5–Pt(s)": [2.51]}, "own_bonds_Å": {"C1–H2": 1.1, "C1–H3": 1.1, "C1–H4": 1.1, "C1–Si5": 1.87, "Si5–H6": 1.49, "Si5–H7": 1.49}, "bader_charge_e": 0.48, "bader_charges_e": {"C1": -0.72, "H2": 0.04, "H3": 0.01, "H4": 0.04, "Si5": 2.38, "H6": -0.63, "H7": -0.62}, "work_function_eV": {"the_layer_alone": 6.45, "with_it": 6.2}, "wavenumbers_cm-1": "82 114 117 155 175 247 461 633 672 708 845 875 929 1232 1387 1398 2178 2195 2944 3025 3064", "to_the_nearest_spectators_Å": ["H3–F(l) 2.60", "H2–F(l) 2.61", "Si5–F(l) 3.05"], "structure_Å": "C1 0.00 0.00 1.64; H2 0.56 -0.94 1.58; H3 -0.92 -0.10 1.05; H4 -0.30 0.15 2.70; Si5 0.97 1.52 1.14; H6 0.10 2.70 1.35; H7 2.22 1.65 1.93; Pt(s) 1.72 1.67 -1.26; F(l) -2.41 -2.22 0.84; F(l) 0.07 -3.39 0.83; F(l) 1.87 4.40 0.77"}, "notes_on_the_results": {"doubts": ["SiH2CH3*, with the layer, moves an atom of the slab by about 2.11 Å, so it doesn't simply lie on the face as that was cut."]}, "run_times": ["a search for a fragment's layers with the learned potential PET-MAD (120 atoms): 4,439 s on 16 vCPUs (AMD EPYC).", "anneals by molecular dynamics, and relaxations with a learned potential, and not DFT (108 atoms): 101 s on one shared H100.", "relaxations with a learned potential, and not DFT, 2 runs (108 to 115 atoms): 1 s each on one shared H100.", "rev-vdW-DF2 relaxation of a slab in our DFT code, 9 runs (108 to 115 atoms): 119 to 609 s each on 16 vCPUs (AMD EPYC, Intel Xeon).", "rev-vdW-DF2 single point on a slab in our DFT code, with a search for lower electronic states, 5 runs (108 to 115 atoms): 42 to 694 s each on 16 vCPUs (AMD EPYC, Intel Xeon).", "a search for a fragment's poses with the learned potential PET-MAD (103 atoms): 236 s on 16 vCPUs (Intel Xeon).", "a search for a fragment's poses among spectators with the learned potential PET-MAD (115 atoms): 1,636 s on 16 vCPUs (AMD EPYC).", "r²SCAN+rVV10 single point on a slab in our DFT code, with a search for lower electronic states, 3 runs (108 to 115 atoms): 211 to 501 s each on 16 vCPUs (AMD EPYC, Intel Xeon).", "optB88-vdW single point on a slab in our DFT code, with a search for lower electronic states, 3 runs (108 to 115 atoms): 65 to 73 s each on 16 vCPUs (AMD EPYC, Intel Xeon).", "RPBE single point on a slab in our DFT code, with a search for lower electronic states, 3 runs (108 to 115 atoms): 25 to 122 s each on 16 vCPUs (AMD EPYC, Intel Xeon).", "rev-vdW-DF2 force constants of an adsorbate by finite differences in our DFT code, 2 runs (115 atoms): 322 to 1,183 s each on 16 vCPUs (AMD EPYC, Intel Xeon)."]}